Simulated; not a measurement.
{"formula": "Tl2Bi2NpS6", "space_group": "C2/m", "property": "effective masses", "method": {"name": "r²SCAN+rVV10 without spin–orbit coupling or phonons, as the bare bands' conductivity masses, averaged over each edge's carriers at 300 K", "program": "The DFT code and BoltzTraP2 26.3.1", "known_error": "We have no test on magnets or on bands as narrow as its electrons', whose masses depend strongly on the functional, and whose real carriers often hop as small polarons."}, "notes": ["A carrier's mass is the harmonic mean over directions.", "The distance to the next band is the least at one k-point, among the states within 0.1 eV of the edge.", "A density-of-states mass is that of one band with both spins which would hold as many carriers.", "The moments are held in their order, which a real crystal may have lost at 300 K. Another order, even of nearly the same energy, can halve or double a heavy mass.", "In reality an actinide's 5f bands are much changed by spin–orbit coupling and by correlation, which are left out, so the figures for any edge that is made of them are only a rough guide.", "Coordinates of k are in the reciprocal axes of the conventional cell.", "The remaining notes are on the crystal's structure and ground state.", "A partly filled 5f shell has several states in r²SCAN, and a calculation can end in one that is up to 0.1 eV per atom above the lowest, with another gap and another ranking of the magnetic orders.", "The ground state's moments on neptunium are the spins alone, without the orbital moments that spin–orbit coupling brings. The real moments on neptunium, and their order, may be quite different, or they may vanish.", "r²SCAN puts the filled 5f levels of neptunium too high and the empty ones too low, so the real gap may be much wider than r²SCAN's.", "With spin–orbit coupling a gap in r²SCAN+rVV10 is usually too narrow, so it needn't be nearer the real one than the gap without.", "r²SCAN+rVV10 can choose the wrong magnetic order, or give one to a crystal that really has none."], "caution": "Some of these results are doubtful; see the notes after them.", "values": {"electron_mass_mₑ": 5.1, "electron_masses_by_direction_mₑ": {"at 6° from the normal to the bc plane": 3.9, "along b": 4.1, "at 6° from c": 12}, "electron_density_of_states_mass_mₑ": 4.5, "effective_density_of_conduction_states_at_300_K_per_cm3": 2.4e+20, "conduction_bottom_at": "zone-boundary point k = (0, 1, 0.5)", "distance_to_the_next_conduction_band_of_its_spin_eV": 0.0, "distance_to_the_conduction_bottom_of_the_other_spin_eV": 0.45, "hole_mass_mₑ": 1.6, "hole_masses_by_direction_mₑ": {"at 18° from [10−1]": 0.99, "along b": 1.5, "at 12° from [101]": 5.9}, "hole_density_of_states_mass_mₑ": 1.9, "effective_density_of_valence_states_at_300_K_per_cm3": 6.4e+19, "valence_top_at": "Γ", "distance_to_the_next_valence_band_of_its_spin_eV": 0.1, "distance_to_the_valence_top_of_the_other_spin_eV": 0.32}, "structure": {"cell": {"a": 7.006, "b": 12.169, "c": 7.771, "beta": 108.13}, "sites": [["Tl", "4g", 0, 0.1694, 0], ["Bi", "4h", 0, 0.3325, 0.5], ["Np", "2c", 0, 0, 0.5], ["S", "4i", 0.2474, 0, 0.2933], ["S", "8j", 0.2294, 0.1608, 0.7037]], "relaxed_in": "r²SCAN+rVV10", "starting_structure": "a calculated one from the Alexandria database"}, "ground_state": {"method": "r²SCAN+rVV10", "program": "dft", "energy_above_hull_meV_per_atom": 17, "magnetic_order": "ferromagnetic", "kind_of_order_is_decided_in_this_method": false}, "notes_on_the_results": {"notes": ["HSE06 puts the conduction bottom at zone-boundary point k = (0.5, 0.5, −0.5), so the electrons' masses may differ from these.", "The gap of these bands, 1.27 eV, is well under HSE06's, 2.17, so their edges may be other states than the real ones, or have other shapes.", "The remaining notes are on the crystal's structure and ground state.", "The magnetic order is undecided, since the states that were compared may fill their orbitals differently."]}, "run_times": {"this_property": ["r²SCAN+rVV10 single point with band energies, 6 runs (11 atoms, 135 k-points, spin-polarised): from 47 s (bands at 55 k-points) to 2.5 min (bands at 320 k-points) on 16 vCPUs (Intel Xeon), summing to 9.5 min.", "BoltzTraP2, band interpolation and Boltzmann transport (11 atoms, 9 bands, 721 irreducible k-points): 26 s on 4 vCPUs (AMD EPYC).", "Together these used 2.6 vCPU-hours."]}}